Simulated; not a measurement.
{"series": "Si on Mg in MgZnO₂", "what_changes": "the dopant's concentration, and with it the shape of its ordered array", "about": "These values are gathered from the members' own records, and the series may have further members that aren't given here. A pair of members is compared in the methods that have both. The methods disagree on it if two put it in opposite orders, each by more than any stated margin, and it's otherwise too close to tell if one is within that margin. Signs are counted likewise. A percentage is null where the mean size is within the margin. Agreement between methods doesn't show that they're right.", "quantities": [{"quantity": "free electrons for each dopant, with holes negative", "methods_and_checks": ["Plane-wave PAW calculations in VASP 6.6.1 (our patched build) of ordered supercells with the undoped lattice, on r²SCAN's structures (with rVV10 in a layered host), with no spin–orbit coupling. Our own script unfolds their bands onto the host's."], "members": [{"member": "3.12% of the Mg sites (6.6×10²⁰ cm⁻³)", "note": "In r²SCAN, TASK and LAK its effect on the Fermi level is uncertain.", "r²SCAN": 2.0, "TASK": 2.0, "LAK": 2.0}, {"member": "6.25% of the Mg sites (1.3×10²¹ cm⁻³)", "HSE06": 2.0, "r²SCAN": 2.0, "TASK": 2.0, "LAK": 2.0}, {"member": "12.5% of the Mg sites (2.6×10²¹ cm⁻³)", "note": "In HSE06, r²SCAN, TASK and LAK its effect on the Fermi level is uncertain.", "HSE06": 2.0, "r²SCAN": 2.0, "TASK": 2.0, "LAK": 2.0}], "agreement": {"margin": 0.15, "all methods": {"on_each_member's_sign": {"agree": 3, "disagree": 0}, "on_each_pair's_order": {"agree": 0, "disagree": 0, "too_close_to_tell": 3}}, "TASK against r²SCAN": {"on_each_member's_sign": {"agree": 3, "disagree": 0}, "on_each_pair's_order": {"agree": 0, "disagree": 0, "too_close_to_tell": 3}, "mean_difference": 0.0, "mean_absolute_difference_as_percent_of_the_mean_size": 0.0, "mean_absolute_difference_in_changes_between_members_as_percent_of_their_mean_size": null}, "LAK against r²SCAN": {"on_each_member's_sign": {"agree": 3, "disagree": 0}, "on_each_pair's_order": {"agree": 0, "disagree": 0, "too_close_to_tell": 3}, "mean_difference": 0.0, "mean_absolute_difference_as_percent_of_the_mean_size": 0.0, "mean_absolute_difference_in_changes_between_members_as_percent_of_their_mean_size": null}, "HSE06 against r²SCAN": {"on_each_member's_sign": {"agree": 2, "disagree": 0}, "on_each_pair's_order": {"agree": 0, "disagree": 0, "too_close_to_tell": 1}, "mean_difference": 0.0, "mean_absolute_difference_as_percent_of_the_mean_size": 0.0, "mean_absolute_difference_in_changes_between_members_as_percent_of_their_mean_size": null}}}, {"quantity": "the change in the gap between the host's band edges, at the undoped lattice, in eV", "methods_and_checks": ["Plane-wave PAW calculations in VASP 6.6.1 (our patched build) of ordered supercells with the undoped lattice, on r²SCAN's structures (with rVV10 in a layered host), with no spin–orbit coupling. Our own script unfolds their bands onto the host's. None of these functionals has the carriers' dynamical screening, which narrows a real doped crystal's gap, and only the hybrid has part of their exchange. The gap's narrowing by carriers missed our check: for Si in β-Ga₂O₃ and Zn in GaAs, HSE06 gave only about 12% of that inferred from measurements, and the meta-GGAs about 5%. For 11 isovalent dopants in tetrahedral hosts and In₂O₃, HSE06's change of gap, with the lattice free, always had the measured sign, and a median error of 0.02 eV, or 18% (15 to 34% in the meta-GGAs). It missed our check on the differences between one host's dopants. The array's shape matters. For 147 dopants in two shapes of cell, scaled to one concentration, r²SCAN's change of gap differed by a median of 0.012 eV (28% of it), and for one in ten by over 0.04 eV, or more than its own size. The edges are the host's own, at Γ and at Γ, and each is the mean of any states that the dopant splits, at one k-point of the cell. Its own states, a split-off one or another valley may lie further into the gap."], "members": [{"member": "3.12% of the Mg sites (6.6×10²⁰ cm⁻³)", "note": "In r²SCAN, TASK and LAK its effect on the Fermi level is uncertain.", "r²SCAN": -0.11, "TASK": -0.182, "LAK": -0.103}, {"member": "6.25% of the Mg sites (1.3×10²¹ cm⁻³)", "HSE06": -0.357, "r²SCAN": -0.129, "TASK": -0.255, "LAK": -0.113}, {"member": "12.5% of the Mg sites (2.6×10²¹ cm⁻³)", "note": "In HSE06, r²SCAN, TASK and LAK its effect on the Fermi level is uncertain.", "HSE06": -0.539, "r²SCAN": -0.173, "TASK": -0.397, "LAK": -0.148}], "agreement": {"margin": 0.01, "all methods": {"on_each_member's_sign": {"agree": 3, "disagree": 0}, "on_each_pair's_order": {"agree": 2, "disagree": 0, "too_close_to_tell": 1}}, "TASK against r²SCAN": {"on_each_member's_sign": {"agree": 3, "disagree": 0}, "on_each_pair's_order": {"agree": 3, "disagree": 0}, "mean_difference": -0.141, "mean_absolute_difference_as_percent_of_the_mean_size": 102.4, "mean_absolute_difference_in_changes_between_members_as_percent_of_their_mean_size": 241.3}, "LAK against r²SCAN": {"on_each_member's_sign": {"agree": 3, "disagree": 0}, "on_each_pair's_order": {"agree": 2, "disagree": 0, "too_close_to_tell": 1}, "mean_difference": 0.016, "mean_absolute_difference_as_percent_of_the_mean_size": 11.7, "mean_absolute_difference_in_changes_between_members_as_percent_of_their_mean_size": 28.6}, "HSE06 against r²SCAN": {"on_each_member's_sign": {"agree": 2, "disagree": 0}, "on_each_pair's_order": {"agree": 1, "disagree": 0}, "mean_difference": -0.297, "mean_absolute_difference_as_percent_of_the_mean_size": 196.7, "mean_absolute_difference_in_changes_between_members_as_percent_of_their_mean_size": 313.6}}}, {"quantity": "the change in the gap once the lattice is free, in eV", "methods_and_checks": ["Plane-wave PAW calculations in VASP 6.6.1 (our patched build) of ordered supercells with the undoped lattice, on r²SCAN's structures (with rVV10 in a layered host), with no spin–orbit coupling. Our own script unfolds their bands onto the host's. None of these functionals has the carriers' dynamical screening, which narrows a real doped crystal's gap, and only the hybrid has part of their exchange. The gap's narrowing by carriers missed our check: for Si in β-Ga₂O₃ and Zn in GaAs, HSE06 gave only about 12% of that inferred from measurements, and the meta-GGAs about 5%. For 11 isovalent dopants in tetrahedral hosts and In₂O₃, HSE06's change of gap, with the lattice free, always had the measured sign, and a median error of 0.02 eV, or 18% (15 to 34% in the meta-GGAs). It missed our check on the differences between one host's dopants. The array's shape matters. For 147 dopants in two shapes of cell, scaled to one concentration, r²SCAN's change of gap differed by a median of 0.012 eV (28% of it), and for one in ten by over 0.04 eV, or more than its own size. The edges are the host's own, at Γ and at Γ, and each is the mean of any states that the dopant splits, at one k-point of the cell. Its own states, a split-off one or another valley may lie further into the gap. To that is added the undoped host's change of gap, in r²SCAN, under the strain that would free the doped cell."], "members": [{"member": "3.12% of the Mg sites (6.6×10²⁰ cm⁻³)", "note": "In r²SCAN, TASK and LAK its effect on the Fermi level is uncertain.", "r²SCAN": -0.126, "TASK": -0.198, "LAK": -0.118}, {"member": "6.25% of the Mg sites (1.3×10²¹ cm⁻³)", "HSE06": -0.388, "r²SCAN": -0.16, "TASK": -0.286, "LAK": -0.144}, {"member": "12.5% of the Mg sites (2.6×10²¹ cm⁻³)", "note": "In HSE06, r²SCAN, TASK and LAK its effect on the Fermi level is uncertain.", "HSE06": -0.607, "r²SCAN": -0.241, "TASK": -0.464, "LAK": -0.216}], "agreement": {"margin": 0.01, "all methods": {"on_each_member's_sign": {"agree": 3, "disagree": 0}, "on_each_pair's_order": {"agree": 3, "disagree": 0}}, "TASK against r²SCAN": {"on_each_member's_sign": {"agree": 3, "disagree": 0}, "on_each_pair's_order": {"agree": 3, "disagree": 0}, "mean_difference": -0.14, "mean_absolute_difference_as_percent_of_the_mean_size": 79.9, "mean_absolute_difference_in_changes_between_members_as_percent_of_their_mean_size": 131.3}, "LAK against r²SCAN": {"on_each_member's_sign": {"agree": 3, "disagree": 0}, "on_each_pair's_order": {"agree": 3, "disagree": 0}, "mean_difference": 0.0163, "mean_absolute_difference_as_percent_of_the_mean_size": 9.3, "mean_absolute_difference_in_changes_between_members_as_percent_of_their_mean_size": 14.8}, "HSE06 against r²SCAN": {"on_each_member's_sign": {"agree": 2, "disagree": 0}, "on_each_pair's_order": {"agree": 1, "disagree": 0}, "mean_difference": -0.297, "mean_absolute_difference_as_percent_of_the_mean_size": 148.1, "mean_absolute_difference_in_changes_between_members_as_percent_of_their_mean_size": 170.4}}}, {"quantity": "the Fermi level's depth into the conduction band, in eV", "methods_and_checks": ["Plane-wave PAW calculations in VASP 6.6.1 (our patched build) of ordered supercells with the undoped lattice, on r²SCAN's structures (with rVV10 in a layered host), with no spin–orbit coupling. Our own script unfolds their bands onto the host's. The rise of the absorption edge, or of the Fermi level over the valence edge, missed our check: for 10 donors in oxides and GaN, HSE06's was always above the measured one, by a median of 0.24 eV, or 82%, and the meta-GGAs' by 0.23 to 0.29 eV. It had the right order in 39 of the 41 pairs of one lab's samples that differ by over 0.05 eV. Between two shapes of cell, for 120 donors and acceptors in r²SCAN, the dopant's effect on the Fermi level differed by a median of 0.006 eV (2% of its depth), and for one in ten by over 0.04 eV (9%). Its effect on the mass differed by under 4% of the mass for nine in ten."], "members": [{"member": "3.12% of the Mg sites (6.6×10²⁰ cm⁻³)", "note": "In r²SCAN, TASK and LAK its effect on the Fermi level is uncertain.", "r²SCAN": 1.099, "TASK": 1.036, "LAK": 1.086}, {"member": "6.25% of the Mg sites (1.3×10²¹ cm⁻³)", "HSE06": 1.625, "r²SCAN": 1.518, "TASK": 1.438, "LAK": 1.505}, {"member": "12.5% of the Mg sites (2.6×10²¹ cm⁻³)", "note": "In HSE06, r²SCAN, TASK and LAK its effect on the Fermi level is uncertain.", "HSE06": 2.279, "r²SCAN": 2.08, "TASK": 2.01, "LAK": 2.064}], "agreement": {"margin": 0.03, "all methods": {"on_each_member's_sign": {"agree": 3, "disagree": 0}, "on_each_pair's_order": {"agree": 3, "disagree": 0}}, "TASK against r²SCAN": {"on_each_member's_sign": {"agree": 3, "disagree": 0}, "on_each_pair's_order": {"agree": 3, "disagree": 0}, "mean_difference": -0.071, "mean_absolute_difference_as_percent_of_the_mean_size": 4.5, "mean_absolute_difference_in_changes_between_members_as_percent_of_their_mean_size": 1.7}, "LAK against r²SCAN": {"on_each_member's_sign": {"agree": 3, "disagree": 0}, "on_each_pair's_order": {"agree": 3, "disagree": 0}, "mean_difference": -0.014, "mean_absolute_difference_as_percent_of_the_mean_size": 0.9, "mean_absolute_difference_in_changes_between_members_as_percent_of_their_mean_size": 0.3}, "HSE06 against r²SCAN": {"on_each_member's_sign": {"agree": 2, "disagree": 0}, "on_each_pair's_order": {"agree": 1, "disagree": 0}, "mean_difference": 0.153, "mean_absolute_difference_as_percent_of_the_mean_size": 8.5, "mean_absolute_difference_in_changes_between_members_as_percent_of_their_mean_size": 16.4}}}, {"quantity": "the electrons' optical mass, in free electron masses", "methods_and_checks": ["Plane-wave PAW calculations in VASP 6.6.1 (our patched build) of ordered supercells with the undoped lattice, on r²SCAN's structures (with rVV10 in a layered host), with no spin–orbit coupling. Our own script unfolds their bands onto the host's. The masses missed our check against measured plasma energies: for 10 pairs of host and dopant, HSE06's median error was 32%, and the meta-GGAs' 19 to 34%. In HSE06, Mo in In₂O₃ got no mass, and counts as a miss. P in Ge was within 1%, Sn in In₂O₃ about 10% too light, C in GaAs 45% too heavy, and Nb in SrTiO₃ 65% too light. Two labs' masses for Al in ZnO themselves differ by a factor of 1.8. Between two shapes of cell, for 120 donors and acceptors in r²SCAN, the dopant's effect on the Fermi level differed by a median of 0.006 eV (2% of its depth), and for one in ten by over 0.04 eV (9%). Its effect on the mass differed by under 4% of the mass for nine in ten."], "members": [{"member": "3.12% of the Mg sites (6.6×10²⁰ cm⁻³)", "note": "In r²SCAN, TASK and LAK its effect on the Fermi level is uncertain.", "r²SCAN": 0.505, "TASK": 0.51, "LAK": 0.505}, {"member": "6.25% of the Mg sites (1.3×10²¹ cm⁻³)", "HSE06": 0.558, "r²SCAN": 0.614, "TASK": 0.607, "LAK": 0.61}, {"member": "12.5% of the Mg sites (2.6×10²¹ cm⁻³)", "note": "In HSE06, r²SCAN, TASK and LAK its effect on the Fermi level is uncertain.", "HSE06": 0.782, "r²SCAN": 0.868, "TASK": 0.862, "LAK": 0.864}], "agreement": {"margin": 0.06, "all methods": {"on_each_member's_sign": {"agree": 3, "disagree": 0}, "on_each_pair's_order": {"agree": 3, "disagree": 0}}, "TASK against r²SCAN": {"on_each_member's_sign": {"agree": 3, "disagree": 0}, "on_each_pair's_order": {"agree": 3, "disagree": 0}, "mean_difference": -0.00267, "mean_absolute_difference_as_percent_of_the_mean_size": 0.9, "mean_absolute_difference_in_changes_between_members_as_percent_of_their_mean_size": 3.3}, "LAK against r²SCAN": {"on_each_member's_sign": {"agree": 3, "disagree": 0}, "on_each_pair's_order": {"agree": 3, "disagree": 0}, "mean_difference": -0.00267, "mean_absolute_difference_as_percent_of_the_mean_size": 0.4, "mean_absolute_difference_in_changes_between_members_as_percent_of_their_mean_size": 1.1}, "HSE06 against r²SCAN": {"on_each_member's_sign": {"agree": 2, "disagree": 0}, "on_each_pair's_order": {"agree": 1, "disagree": 0}, "mean_difference": -0.071, "mean_absolute_difference_as_percent_of_the_mean_size": 9.6, "mean_absolute_difference_in_changes_between_members_as_percent_of_their_mean_size": 11.8}}}, {"quantity": "the electrons' optical mass over that of the undoped host's rigid bands with as many, less one, in %", "methods_and_checks": ["Plane-wave PAW calculations in VASP 6.6.1 (our patched build) of ordered supercells with the undoped lattice, on r²SCAN's structures (with rVV10 in a layered host), with no spin–orbit coupling. Our own script unfolds their bands onto the host's. Between two shapes of cell, for 120 donors and acceptors in r²SCAN, the dopant's effect on the Fermi level differed by a median of 0.006 eV (2% of its depth), and for one in ten by over 0.04 eV (9%). Its effect on the mass differed by under 4% of the mass for nine in ten."], "members": [{"member": "3.12% of the Mg sites (6.6×10²⁰ cm⁻³)", "note": "In r²SCAN, TASK and LAK its effect on the Fermi level is uncertain.", "r²SCAN": 0.0, "TASK": -1.0, "LAK": 0.0}, {"member": "6.25% of the Mg sites (1.3×10²¹ cm⁻³)", "HSE06": -3.0, "r²SCAN": 2.0, "TASK": 1.0, "LAK": 2.0}, {"member": "12.5% of the Mg sites (2.6×10²¹ cm⁻³)", "note": "In HSE06, r²SCAN, TASK and LAK its effect on the Fermi level is uncertain.", "HSE06": 11.0, "r²SCAN": 16.0, "TASK": 13.0, "LAK": 17.0}], "agreement": {"margin": 8.0, "all methods": {"on_each_member's_sign": {"agree": 1, "disagree": 0, "too_close_to_tell": 2}, "on_each_pair's_order": {"agree": 2, "disagree": 0, "too_close_to_tell": 1}}, "TASK against r²SCAN": {"on_each_member's_sign": {"agree": 1, "disagree": 0, "too_close_to_tell": 2}, "on_each_pair's_order": {"agree": 2, "disagree": 0, "too_close_to_tell": 1}, "mean_difference": -1.67, "mean_absolute_difference_as_percent_of_the_mean_size": null, "mean_absolute_difference_in_changes_between_members_as_percent_of_their_mean_size": 12.5}, "LAK against r²SCAN": {"on_each_member's_sign": {"agree": 1, "disagree": 0, "too_close_to_tell": 2}, "on_each_pair's_order": {"agree": 2, "disagree": 0, "too_close_to_tell": 1}, "mean_difference": 0.333, "mean_absolute_difference_as_percent_of_the_mean_size": null, "mean_absolute_difference_in_changes_between_members_as_percent_of_their_mean_size": 6.2}, "HSE06 against r²SCAN": {"on_each_member's_sign": {"agree": 1, "disagree": 0, "too_close_to_tell": 1}, "on_each_pair's_order": {"agree": 1, "disagree": 0}, "mean_difference": -5.0, "mean_absolute_difference_as_percent_of_the_mean_size": 55.6, "mean_absolute_difference_in_changes_between_members_as_percent_of_their_mean_size": 0.0}}}, {"quantity": "the rise of the vertical absorption edge with electrons, at the undoped lattice, in eV", "methods_and_checks": ["Plane-wave PAW calculations in VASP 6.6.1 (our patched build) of ordered supercells with the undoped lattice, on r²SCAN's structures (with rVV10 in a layered host), with no spin–orbit coupling. Our own script unfolds their bands onto the host's. None of these functionals has the carriers' dynamical screening, which narrows a real doped crystal's gap, and only the hybrid has part of their exchange. The rise of the absorption edge, or of the Fermi level over the valence edge, missed our check: for 10 donors in oxides and GaN, HSE06's was always above the measured one, by a median of 0.24 eV, or 82%, and the meta-GGAs' by 0.23 to 0.29 eV. It had the right order in 39 of the 41 pairs of one lab's samples that differ by over 0.05 eV."], "members": [{"member": "3.12% of the Mg sites (6.6×10²⁰ cm⁻³)", "note": "In r²SCAN, TASK and LAK its effect on the Fermi level is uncertain.", "r²SCAN": 1.0, "TASK": 0.862, "LAK": 0.991}, {"member": "6.25% of the Mg sites (1.3×10²¹ cm⁻³)", "HSE06": 1.289, "r²SCAN": 1.406, "TASK": 1.197, "LAK": 1.405}, {"member": "12.5% of the Mg sites (2.6×10²¹ cm⁻³)", "note": "In HSE06, r²SCAN, TASK and LAK its effect on the Fermi level is uncertain.", "HSE06": 1.765, "r²SCAN": 1.93, "TASK": 1.648, "LAK": 1.937}], "agreement": {"margin": 0.03, "all methods": {"on_each_member's_sign": {"agree": 3, "disagree": 0}, "on_each_pair's_order": {"agree": 3, "disagree": 0}}, "TASK against r²SCAN": {"on_each_member's_sign": {"agree": 3, "disagree": 0}, "on_each_pair's_order": {"agree": 3, "disagree": 0}, "mean_difference": -0.21, "mean_absolute_difference_as_percent_of_the_mean_size": 14.5, "mean_absolute_difference_in_changes_between_members_as_percent_of_their_mean_size": 15.5}, "LAK against r²SCAN": {"on_each_member's_sign": {"agree": 3, "disagree": 0}, "on_each_pair's_order": {"agree": 3, "disagree": 0}, "mean_difference": -0.001, "mean_absolute_difference_as_percent_of_the_mean_size": 0.4, "mean_absolute_difference_in_changes_between_members_as_percent_of_their_mean_size": 1.7}, "HSE06 against r²SCAN": {"on_each_member's_sign": {"agree": 2, "disagree": 0}, "on_each_pair's_order": {"agree": 1, "disagree": 0}, "mean_difference": -0.141, "mean_absolute_difference_as_percent_of_the_mean_size": 8.5, "mean_absolute_difference_in_changes_between_members_as_percent_of_their_mean_size": 9.2}}}, {"quantity": "the lattice's mean linear strain over the dopants' density, in Å³", "methods_and_checks": ["r²SCAN in VASP 6.6.1 (our patched build): the stress of an ordered supercell, relaxed at the undoped lattice, over the host's stiffness. Against measured lattices, for 17 dopants in Si, Ge, diamond, GaAs, GaSb and two oxides, the median error in the strain over the dopants' density was 0.25 Å³, or 9%, with every sign right, which passed our check. In those oxides, Nb's in SrTiO₃ was 1% too large, and Sn's in In₂O₃ 37% too small. It has no layered host."], "members": [{"member": "3.12% of the Mg sites (6.6×10²⁰ cm⁻³)", "note": "In r²SCAN, TASK and LAK its effect on the Fermi level is uncertain.", "r²SCAN": 1.84}, {"member": "6.25% of the Mg sites (1.3×10²¹ cm⁻³)", "r²SCAN": 1.72}, {"member": "12.5% of the Mg sites (2.6×10²¹ cm⁻³)", "note": "In HSE06, r²SCAN, TASK and LAK its effect on the Fermi level is uncertain.", "r²SCAN": 1.68}]}]}